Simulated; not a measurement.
{"material": "amorphous Ga₀.₉Ti₀.₁O₁.₁₃N₀.₂₈ on GaAs", "family": "amorphous insulators on silicon, germanium and other cubic channels", "design": {"channel": "GaAs", "host": "Ga", "guest": "Ti", "share": 0.1, "nitrogen": 0.2}, "what": "one cell of amorphous Ga₀.₉Ti₀.₁O₁.₁₃N₀.₂₈", "formula": "Ga46Ti5N14O58", "method": "Quenched from the melt with the learned potential PET-MAD, which also gave the vibrations, and relaxed with its cell in r²SCAN (our DFT code). The gap with vibrations is from one snapshot, so its difference from the gap at rest is noisy. A gap is at Γ. It passes over one filled level for every 20 anions, and up to as many empty ones that are spread over fewer than ten atoms. The optical permittivity is from r²SCAN in VASP.", "check_against_measurements": {"summary": "This method failed its check, against internal photoemission from one group on 12 channels and photoemission from seven groups on silicon. Between channels, a change in the insulator's conduction edge over the channel's valence edge was 0.68 eV off (root mean square), where 0.5 was allowed and predicting no change gives 0.70. A change of insulator was 0.69 eV off for electrons, against 0.64, and 0.87 for holes, against 0.92. Without silica, both were about twice as far off as predicting no change. Against internal photoemission, the conduction edges of insulators other than silica lay 0.5 eV too low on silicon, on average, and 0.5 eV too high on germanium. Barriers for holes were 0.7 eV too high on average, and Al₂O₃'s and HfO₂'s on silicon 0.9 to 2.3 eV too high. Nine of the alloy channels weren't compared, SiGe among them. The channel's gap, which the barrier for electrons subtracts, is unchecked, as are the density, the permittivity and the bonds.", "properties": {}}, "caveats": ["By our own rule, a cell is partly crystallised if its cations' strongest Bragg peak is over half a perfect crystal's. Glassy ones have 0.15 to 0.4 of it, and some lie between.", "The hybrid's gaps of these glasses can miss those of real films by about 2 eV either way. Silica's is 9.9 eV against a measured 8.9 (Afanas'ev and Stesmans, 2000)."], "quench_ps": 15.3, "partly_crystallised": false, "density_g_cm3": 4.921, "optical_permittivity_zz": 4.006, "gap_ev": {"r2scan": 2.42, "hse06": 3.376, "dielectric_dependent_pbe0": 4.102, "dielectric_dependent_pbe0_with_vibrations": 3.887}, "cations": {"Ga": {"anions_around": 4.283, "median_bond_angstrom": 1.903}, "Ti": {"anions_around": 5.4, "median_bond_angstrom": 1.957}}, "largest_force_left_ev_angstrom": 0.033, "structure_from_learned_potential": {"lattice_angstrom": [[11.563, 0.0, 0.0], [0.0, 11.563, 0.0], [0.0, 0.0, 11.563]], "sites_fractional": [["O", 0.5571, 0.6854, 0.726], ["Ti", 0.9504, 0.145, 0.885], ["O", 0.5931, 0.0247, 0.837], ["Ga", 0.3562, 0.567, 0.4581], ["Ga", 0.237, 0.8655, 0.5104], ["Ga", 0.5265, 0.4038, 0.3037], ["Ga", 0.6792, 0.1735, 0.8344], ["O", 0.9639, 0.0181, 0.7677], ["N", 0.5644, 0.7732, 0.9846], ["O", 0.243, 0.6675, 0.4937], ["Ga", 0.2191, 0.2736, 0.8238], ["Ga", 0.5183, 0.2313, 0.0973], ["Ga", 0.7229, 0.8642, 0.4712], ["Ga", 0.7389, 0.8887, 0.2224], ["O", 0.8096, 0.3137, 0.1053], ["O", 0.3976, 0.2119, 0.5853], ["Ga", 0.6889, 0.9566, 0.711], ["O", 0.5234, 0.0755, 0.4283], ["Ga", 0.2142, 0.3867, 0.2949], ["O", 0.7815, 0.1215, 0.4284], ["O", 0.4358, 0.9325, 0.1803], ["Ga", 0.9531, 0.6358, 0.8994], ["Ga", 0.0222, 0.999, 0.1445], ["Ti", 0.4775, 0.7869, 0.5951], ["Ga", 0.2173, 0.7083, 0.9891], ["Ga", 0.1269, 0.1095, 0.4398], ["Ga", 0.8064, 0.3528, 0.4396], ["Ga", 0.6333, 0.6679, 0.3099], ["O", 0.6543, 0.3212, 0.4024], ["O", 0.1323, 0.8243, 0.3922], ["O", 0.5657, 0.3723, 0.151], ["O", 0.7973, 0.1299, 0.938], ["Ga", 0.9702, 0.2697, 0.1289], ["O", 0.9802, 0.8429, 0.1854], ["O", 0.1186, 0.4657, 0.4105], ["N", 0.9691, 0.6954, 0.5168], ["O", 0.5447, 0.4219, 0.6794], ["Ga", 0.9672, 0.6811, 0.1409], ["O", 0.2984, 0.4911, 0.0694], ["O", 0.3734, 0.1785, 0.0974], ["N", 0.3589, 0.4837, 0.3116], ["O", 0.1684, 0.1104, 0.818], ["Ga", 0.591, 0.5623, 0.6313], ["Ga", 0.0315, 0.74, 0.6545], ["Ga", 0.1828, 0.38, 0.5286], ["Ga", 0.6408, 0.9195, 0.947], ["O", 0.699, 0.534, 0.018], ["Ga", 0.1598, 0.9958, 0.937], ["O", 0.7348, 0.1124, 0.688], ["O", 0.9577, 0.7584, 0.7969], ["O", 0.9978, 0.975, 0.9752], ["O", 0.4461, 0.2701, 0.3462], ["O", 0.6317, 0.1503, 0.1976], ["O", 0.6169, 0.8841, 0.3357], ["Ga", 0.1086, 0.0179, 0.6712], ["O", 0.7026, 0.338, 0.8089], ["Ga", 0.9086, 0.1349, 0.3272], ["Ga", 0.7045, 0.6897, 0.0363], ["Ga", 0.1333, 0.468, 0.0489], ["O", 0.1829, 0.0138, 0.0956], ["O", 0.8592, 0.7177, 0.0038], ["O", 0.5747, 0.2396, 0.9471], ["N", 0.3199, 0.6521, 0.8692], ["O", 0.0453, 0.6248, 0.2747], ["O", 0.8593, 0.3378, 0.591], ["Ga", 0.2438, 0.7591, 0.761], ["O", 0.4924, 0.6815, 0.2287], ["O", 0.7102, 0.7034, 0.4483], ["O", 0.7252, 0.733, 0.1917], ["N", 0.3954, 0.8527, 0.462], ["O", 0.0369, 0.2132, 0.9931], ["O", 0.7498, 0.5417, 0.6283], ["Ga", 0.5463, 0.3756, 0.8532], ["O", 0.2135, 0.2557, 0.4132], ["N", 0.3723, 0.3378, 0.8157], ["O", 0.8601, 0.4977, 0.4039], ["Ga", 0.0901, 0.4786, 0.7685], ["Ga", 0.4851, 0.6701, 0.8683], ["O", 0.31, 0.7253, 0.1192], ["O", 0.8143, 0.9214, 0.591], ["Ga", 0.4064, 0.3502, 0.6576], ["O", 0.496, 0.6274, 0.5139], ["O", 0.9222, 0.2957, 0.3423], ["N", 0.9055, 0.1167, 0.1655], ["O", 0.9283, 0.507, 0.8024], ["Ti", 0.46, 0.9432, 0.3531], ["Ga", 0.4587, 0.7921, 0.1141], ["Ga", 0.9954, 0.8823, 0.3464], ["O", 0.6027, 0.8858, 0.5929], ["Ga", 0.3279, 0.4833, 0.8999], ["Ga", 0.9126, 0.8944, 0.86], ["Ga", 0.9784, 0.4736, 0.2922], ["Ga", 0.8492, 0.0766, 0.5778], ["N", 0.1267, 0.3451, 0.6731], ["O", 0.2279, 0.0377, 0.5393], ["N", 0.1642, 0.4137, 0.8986], ["Ga", 0.8349, 0.6138, 0.508], ["Ga", 0.9922, 0.2615, 0.6426], ["O", 0.3802, 0.8263, 0.7024], ["N", 0.0426, 0.0404, 0.3248], ["Ga", 0.3639, 0.583, 0.1826], ["N", 0.1487, 0.8562, 0.6554], ["N", 0.0845, 0.3837, 0.1841], ["O", 0.2062, 0.849, 0.9041], ["Ti", 0.7324, 0.4513, 0.141], ["O", 0.7565, 0.8774, 0.8399], ["Ga", 0.7609, 0.1365, 0.0978], ["Ga", 0.6357, 0.1682, 0.3619], ["O", 0.9276, 0.2624, 0.7885], ["O", 0.7152, 0.9655, 0.0852], ["O", 0.1298, 0.6271, 0.725], ["Ga", 0.0998, 0.6617, 0.422], ["O", 0.3257, 0.443, 0.5556], ["O", 0.8341, 0.8998, 0.3517], ["Ga", 0.3209, 0.0522, 0.1675], ["Ga", 0.8103, 0.4183, 0.7261], ["Ti", 0.3788, 0.1706, 0.4396], ["O", 0.874, 0.5304, 0.1703], ["N", 0.074, 0.6261, 0.0178], ["O", 0.4968, 0.5135, 0.9149], ["O", 0.3248, 0.0508, 0.3282], ["O", 0.6492, 0.5132, 0.2855], ["N", 0.0098, 0.1197, 0.5672]]}, "structure_after_r2scan": {"lattice_angstrom": [[11.482, -0.118, -0.014], [-0.118, 11.61, -0.08], [-0.014, -0.08, 11.57]], "sites_fractional": [["O", 0.5573, 0.6883, 0.7264], ["Ti", 0.9508, 0.1423, 0.8862], ["O", 0.5929, 0.0211, 0.8397], ["Ga", 0.3554, 0.5655, 0.4576], ["Ga", 0.2378, 0.8731, 0.5136], ["Ga", 0.5235, 0.4037, 0.3005], ["Ga", 0.6784, 0.1739, 0.8352], ["O", 0.9619, 0.0149, 0.7689], ["N", 0.5655, 0.7709, 0.9865], ["O", 0.2453, 0.6668, 0.4938], ["Ga", 0.2155, 0.2755, 0.8216], ["Ga", 0.5198, 0.2297, 0.0945], ["Ga", 0.723, 0.8641, 0.4708], ["Ga", 0.739, 0.8877, 0.2231], ["O", 0.8102, 0.3133, 0.1104], ["O", 0.3978, 0.2154, 0.5834], ["Ga", 0.6878, 0.9555, 0.7126], ["O", 0.5235, 0.0778, 0.4287], ["Ga", 0.2128, 0.3856, 0.295], ["O", 0.7793, 0.1178, 0.4277], ["O", 0.4371, 0.9319, 0.1798], ["Ga", 0.9528, 0.6357, 0.8984], ["Ga", 0.0222, 0.9985, 0.1458], ["Ti", 0.4751, 0.7868, 0.5937], ["Ga", 0.2175, 0.7089, 0.9888], ["Ga", 0.1249, 0.1108, 0.4423], ["Ga", 0.8101, 0.3516, 0.44], ["Ga", 0.6331, 0.667, 0.309], ["O", 0.6576, 0.3209, 0.3996], ["O", 0.136, 0.8274, 0.3935], ["O", 0.5653, 0.3715, 0.1489], ["O", 0.7956, 0.1306, 0.9395], ["Ga", 0.9701, 0.2681, 0.1308], ["O", 0.9834, 0.8413, 0.1858], ["O", 0.1197, 0.4644, 0.4105], ["N", 0.9698, 0.7001, 0.5128], ["O", 0.546, 0.4262, 0.6797], ["Ga", 0.9702, 0.681, 0.1406], ["O", 0.2982, 0.4914, 0.0688], ["O", 0.3743, 0.1743, 0.0965], ["N", 0.3588, 0.4824, 0.3106], ["O", 0.167, 0.1101, 0.8194], ["Ga", 0.5911, 0.5666, 0.631], ["Ga", 0.0309, 0.7409, 0.6535], ["Ga", 0.1819, 0.3787, 0.5275], ["Ga", 0.6414, 0.9165, 0.9475], ["O", 0.701, 0.5313, 0.019], ["Ga", 0.1593, 0.9955, 0.9375], ["O", 0.7331, 0.1116, 0.6892], ["O", 0.9565, 0.7565, 0.7958], ["O", 0.9968, 0.974, 0.976], ["O", 0.4455, 0.2692, 0.3433], ["O", 0.6305, 0.1496, 0.1955], ["O", 0.6166, 0.8851, 0.3364], ["Ga", 0.1056, 0.0188, 0.6734], ["O", 0.7028, 0.3388, 0.8084], ["Ga", 0.9089, 0.1324, 0.3287], ["Ga", 0.7044, 0.6872, 0.0362], ["Ga", 0.132, 0.4681, 0.0477], ["O", 0.1827, 0.0134, 0.0961], ["O", 0.8597, 0.7175, 0.0027], ["O", 0.5711, 0.24, 0.9429], ["N", 0.3191, 0.6525, 0.8686], ["O", 0.0523, 0.6255, 0.2734], ["O", 0.8591, 0.3388, 0.593], ["Ga", 0.2428, 0.76, 0.7621], ["O", 0.4917, 0.6816, 0.2292], ["O", 0.711, 0.7036, 0.4469], ["O", 0.7243, 0.7325, 0.1913], ["N", 0.3949, 0.8559, 0.4632], ["O", 0.0379, 0.2117, 0.9958], ["O", 0.7505, 0.5448, 0.6263], ["Ga", 0.5464, 0.3773, 0.8533], ["O", 0.2129, 0.2553, 0.4124], ["N", 0.371, 0.3402, 0.8152], ["O", 0.8626, 0.4965, 0.4036], ["Ga", 0.0904, 0.48, 0.767], ["Ga", 0.4851, 0.6714, 0.8677], ["O", 0.3094, 0.7245, 0.1199], ["O", 0.8143, 0.9215, 0.5919], ["Ga", 0.4061, 0.353, 0.6577], ["O", 0.4958, 0.6286, 0.5139], ["O", 0.9265, 0.2916, 0.3479], ["N", 0.9059, 0.1151, 0.167], ["O", 0.9275, 0.5065, 0.8006], ["Ti", 0.4608, 0.9441, 0.3532], ["Ga", 0.46, 0.7908, 0.1151], ["Ga", 0.9977, 0.8815, 0.3465], ["O", 0.6016, 0.8859, 0.592], ["Ga", 0.3277, 0.4846, 0.8999], ["Ga", 0.9118, 0.8914, 0.8603], ["Ga", 0.9813, 0.4762, 0.2917], ["Ga", 0.8458, 0.0766, 0.5767], ["N", 0.127, 0.3455, 0.6726], ["O", 0.2269, 0.0416, 0.5407], ["N", 0.1619, 0.4152, 0.897], ["Ga", 0.8351, 0.6153, 0.5044], ["Ga", 0.99, 0.2611, 0.645], ["O", 0.3796, 0.8251, 0.7023], ["N", 0.0428, 0.0393, 0.3249], ["Ga", 0.3617, 0.5836, 0.1843], ["N", 0.149, 0.8588, 0.657], ["N", 0.0835, 0.385, 0.1837], ["O", 0.2063, 0.8492, 0.9055], ["Ti", 0.7334, 0.4509, 0.1424], ["O", 0.7548, 0.8749, 0.8387], ["Ga", 0.7613, 0.1331, 0.0988], ["Ga", 0.6361, 0.1691, 0.3596], ["O", 0.9306, 0.2579, 0.7914], ["O", 0.7161, 0.9631, 0.0867], ["O", 0.1289, 0.6284, 0.7222], ["Ga", 0.1031, 0.6662, 0.4213], ["O", 0.3259, 0.4439, 0.5564], ["O", 0.8356, 0.8972, 0.3518], ["Ga", 0.3227, 0.049, 0.1682], ["Ga", 0.8059, 0.4225, 0.7227], ["Ti", 0.3793, 0.1709, 0.4385], ["O", 0.8748, 0.5339, 0.1723], ["N", 0.0735, 0.6248, 0.0165], ["O", 0.4977, 0.5161, 0.9138], ["O", 0.3245, 0.0481, 0.3285], ["O", 0.6479, 0.5133, 0.2853], ["N", 0.008, 0.1195, 0.569]]}, "run_times": ["r²SCAN and HSE06 on the channel's crystal in our DFT code (8 atoms): 46 s on 16 vCPUs (Intel Xeon).", "melt, quench and vibrations of the glass with PET-MAD, 6 runs (123 atoms): 1,016 to 3,246 s each on 4 vCPUs (AMD EPYC, Intel Xeon).", "r²SCAN relaxation of the glass in our DFT code, 6 runs (123 atoms): 162 to 761 s each on 16 vCPUs (AMD EPYC, Intel Xeon).", "levels of the glass in our DFT code, once with HSE06 and twice with dielectric-dependent PBE0, 6 runs (123 atoms): 412 to 1,396 s each on 16 vCPUs (AMD EPYC, Intel Xeon).", "melt and quench of the insulator on the channel with PET-MAD, 10 runs (258 atoms): 1,329 to 2,389 s each on 16 vCPUs (AMD EPYC).", "r²SCAN relaxation of the stack in our DFT code, 10 runs (258 atoms): 232 to 903 s each on 16 vCPUs (AMD EPYC, Intel Xeon)."]}